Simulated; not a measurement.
{"step": "CF2C(OH)CHC(CF3)OH* → CF3C(O)CHC(CF2)OH* + H*", "face": "η₂-CuAl(001)", "about": "Part of a network of reactions for the thermal atomic layer deposition of CuAl on itself. The slab was cut from the crystal at rev-vdW-DF2's lattice (a = 12.064, b = 4.085, c = 6.914 Å), and is 11.3 Å thick, with its lowest 70% of atoms held and Al and Cu outermost. That cell is monoclinic, with β = 124.9°. In rev-vdW-DF2 it had the lowest surface energy of 43 endings of 6 low-index faces that aren't polar, each in its smallest cell, at chemical potentials midway between those of the film's equilibria with its two neighbouring solids. In rev-vdW-DF2's tests of this slab with Cl, CO and an adatom, a finer k-mesh than the energies' moved an energy of adsorption by up to 0.02 eV (1.6%), a wider cell (where the site was the same) by 0.01 eV (1.1%), and more held layers by 0.05 eV (3.6%), where the percentages are of those energies' mean size. The film is taken to be this form of the crystal, though it may grow in another, or be amorphous.", "method": "Plane-wave PAW DFT in our DFT code. rev-vdW-DF2 made the structures and vibrations, from starts that learned potentials proposed, and r²SCAN+rVV10, optB88-vdW and RPBE are single points on those structures. optB88-vdW is close kin to rev-vdW-DF2, so their agreement shows little, and RPBE has no dispersion, so it binds large fragments too weakly. A star marks what is adsorbed. Each fragment is alone in its cell on a clean face, where a film that grows is crowded and rough. Energies are electronic, with no zero-point energy unless they say so. The slab is Al72Cu66, with its lowest 96 atoms held, in a cell of 1.48 nm² by 30 Å, with a dipole correction. Its k-mesh is 2×2 shifted for structures and 3×3 shifted for energies, which are extrapolated from a Gaussian smearing of 0.2 eV. Each energy had a search for lower electronic states. rev-vdW-DF2's also tested for a magnet, and the other methods have spin only where it found one. Wavenumbers are with the slab held still, so by the reduced mass the stretch of a bond to one of its atoms is too low, by up to about half where that atom is much the lighter. Reactants and products are each at their lowest found, and apart, from runs that aren't among those timed here. Free molecules and solids were relaxed in rev-vdW-DF2 too, in cells and meshes of their own, and each method has one cutoff for them and the slab. Atoms count as bonded within 1.22 times the sum of their covalent radii plus 0.1 Å, and hollows of different stacking aren't told apart.", "search": "The learned potential PET-MAD began 18 scans and 40 guesses with the bonds half made, and refined the lowest, which it also tried at 24 other places. Another learned potential climbed from 32 copies of the lowest tops. DFT tried 2 of the lowest paths, and a lower one may exist. Moves between sites and conformers are taken to be faster than the step. One calculator jumped between all these structures, which is the likely cause of any warning on its trajectory's energy.", "known_errors": ["Against 15 barriers of small molecules on Ru, Rh, Ir and NiAl, derived from measurements (three are those of functionals that match molecular beams, one of them RPBE), the mean absolute error was 0.41 eV (46% of the mean size) in rev-vdW-DF2, 0.50 (55%) in r²SCAN+rVV10, 0.35 (39%) in optB88-vdW and 0.16 (18%) in RPBE. On average rev-vdW-DF2 put the 7 from the gas 0.56 eV (77%) too low, the 5 splittings on the surface 0.29 eV (31%) too low and the 3 recombinations 0.28 eV (22%) too high. In rev-vdW-DF2, 29 differences between them of over 0.2 eV (0.87 on average) were 58% off, and 86% had the right sign. So rev-vdW-DF2 missed our pass mark (0.2 eV and 25%, with differences under 50% off and 85% right in sign). RPBE met it. Trends between faces are barely tested. No measured case had a halogen, a precursor or a large ligand, or was on Mo or a silicide.", "A random 162 steps were searched again on PET-MAD alone, about three times as hard and from another seed. In rev-vdW-DF2 its top was over 0.1 eV lower (about 14% of a typical barrier) in 24, and that much higher in 11. Only 10 of the lower ones were converged saddles that lead to the products, and those were at most 0.5 eV lower.", "As a test of the program alone, VASP made r²SCAN+rVV10 single points on the same structures for 1099 steps of smaller fragments without spin. Its barriers differed from our DFT code's by a mean 0.004 eV (0.6% of their mean size), and by at most 0.03."], "outcome": "The top is a saddle that was converged on DFT's forces, with a negative curvature along its mode. DFT relaxations from its two sides gave the structures before and after it. Those could stop at 0.05 eV/Å, so either may be a shelf and no true minimum.", "top_above_the_reactants_eV": {"rev-vdW-DF2": 0.68, "r²SCAN+rVV10": 0.71, "optB88-vdW": 0.69, "RPBE": 0.83, "range": "0.15 eV, 21% of their mean size (0.03 eV without RPBE)"}, "top_above_the_free_molecule_eV": {"rev-vdW-DF2": -1.66, "r²SCAN+rVV10": -1.82, "optB88-vdW": -1.9, "RPBE": 0.03, "range": "1.93 eV, 143% of their mean size (0.24 eV without RPBE)", "signs": "too near zero to tell"}, "reaction_energy_eV": {"rev-vdW-DF2": -0.63, "r²SCAN+rVV10": -0.49, "optB88-vdW": -0.78, "RPBE": -0.62, "range": "0.29 eV, 46% of their mean size (0.29 eV without RPBE)", "signs": "agree"}, "rates": {"about": "By transition-state theory, at kT/h over the highest in free energy of the top and the two sides, with no tunnelling, diffusion or count of equivalent paths. Where two fragments meet, a constant is per site, and is to be multiplied by both coverages. The adsorbate's atoms vibrate harmonically on a rigid slab, with imaginary modes and those under 50 cm⁻¹ raised to that, which understates the entropy of what is loosely bound.", "°C": [200, 300, 400], "forward": {"rev-vdW-DF2_zero_point_change_to_the_top_eV": -0.2, "rev-vdW-DF2_prefactor_over_the_top_at_300_°C_per_s": "6.8e+12", "log10_rate_constant_per_s": {"rev-vdW-DF2": [7.5, 8.5, 9.3], "r²SCAN+rVV10": [7.3, 8.3, 9.1], "optB88-vdW": [7.5, 8.5, 9.2], "RPBE": [6.0, 7.3, 8.2], "range": [1.5, 1.2, 1.1], "range_without_RPBE": [0.2, 0.2, 0.2]}}, "backward": {"rev-vdW-DF2_zero_point_change_to_the_top_eV": -0.05, "rev-vdW-DF2_prefactor_over_the_top_at_300_°C_per_s": "6.4e+12", "log10_rate_constant_per_s": {"rev-vdW-DF2": [-0.7, 1.7, 3.4], "r²SCAN+rVV10": [0.6, 2.8, 4.3], "optB88-vdW": [-2.3, 0.4, 2.3], "RPBE": [-2.2, 0.5, 2.4], "range": [2.9, 2.4, 2.0], "range_without_RPBE": [2.9, 2.4, 2.0]}}, "from_the_gas": {"about": "Of an ideal gas that is trapped at every collision, and then either leaves or takes this step, on 15 sites a nm².", "collisions_per_site_and_s_at_10_Pa": [5900.0, 5300.0, 4900.0], "log10_chance_per_collision": {"rev-vdW-DF2": [0.0, 0.0, 0.0], "r²SCAN+rVV10": [0.0, 0.0, 0.0], "optB88-vdW": [0.0, 0.0, 0.0], "RPBE": [-5.4, -5.6, -5.7], "range": [5.4, 5.6, 5.7], "range_without_RPBE": [0.0, 0.0, 0.0]}}}, "in_rev-vdW-DF2": {"apart": {"CF2C(OH)CHC(CF3)OH*": "O to 1 Al; C to 1 Al (×2)", "H*": "H to 1 Al", "CF3C(O)CHC(CF2)OH*": "O to 1 Al (×2); C to 1 Al (×2)"}, "along_the_path": {"before": {"eV_against_the_top_on_the_structures_mesh": -0.51, "parting_O7–H8_Å": 0.98, "bonded": "O to 1 Al (×2); C to 1 Al (×2)"}, "top": {"eV_against_the_top_on_the_structures_mesh": 0.0, "parting_O7–H8_Å": 1.36, "bonded": "O to 1 Al (×2); C to 1 Al (×2); H to 1 Cu"}, "after": {"eV_against_the_top_on_the_structures_mesh": -0.72, "parting_O7–H8_Å": 3.65, "bonded": "O to 1 Al (×2); C to 1 Al (×2); H to 1 Al and 1 Cu"}}, "at_the_top": {"bonds_to_the_slab_Å": {"O1–Al(s)": [1.97], "C6–Al(s)": [2.14], "O7–Al(s)": [1.94], "H8–Cu(s)": [1.77], "C13–Al(s)": [2.12]}, "own_bonds_Å": {"O1–C3": 1.42, "C3–C4": 1.35, "C4–C6": 1.48, "C6–O7": 1.44, "C6–C9": 1.52, "C9–F10": 1.36, "C9–F11": 1.36, "C9–F12": 1.37, "C3–C13": 1.5, "C13–F14": 1.43, "C13–F15": 1.38}, "bader_charge_e": -2.24, "bader_charges_e": {"O1": -1.24, "C3": 0.36, "C4": -0.04, "C6": 0.02, "O7": -1.17, "C9": 1.7, "F10": -0.62, "F11": -0.64, "F12": -0.66, "C13": 0.54, "F14": -0.64, "F15": -0.64}, "work_function_eV": {"clean": 4.1, "with_it": 4.7}, "d_band_centre_of_the_bonded_atoms_when_clean_eV": -3.42, "largest_move_of_a_slab_atom_Å": 0.51, "wavenumbers_cm-1": "1141i 53 63 74 79 110 136 171 180 198 217 253 260 304 310 331 360 425 474 478 506 524 554 564 596 636 677 755 767 828 844 875 922 1005 1043 1061 1073 1112 1130 1188 1237 1298 1643 3052 3435", "structure_Å": "O1 0.00 0.00 1.92; H2 0.61 -0.71 2.24; C3 -1.31 -0.34 2.35; C4 -2.27 0.59 2.46; H5 -3.22 0.18 2.79; C6 -2.41 1.99 1.99; O7 -1.27 2.84 1.78; H8 -0.31 2.31 0.97; C9 -3.33 2.77 2.92; F10 -2.83 2.88 4.17; F11 -4.56 2.18 3.04; F12 -3.54 4.05 2.48; C13 -1.51 -1.83 2.27; F14 -0.35 -2.44 2.84; F15 -2.57 -2.19 3.07; Al(s) 0.37 0.35 0.02; Al(s) -3.23 1.37 0.11; Al(s) -1.13 4.09 0.30; Cu(s) 1.04 2.71 -0.11; Al(s) -1.87 -2.48 0.28"}}, "notes": ["Whatever has over nine atoms other than H is in a wider cell than the rest. Each energy is taken against its own cell's clean slab.", "No barrier was sought between the gas and its adsorbed state."], "run_times": ["a search for a fragment's poses with the learned potential PET-MAD (153 atoms): 1,540 s on 16 vCPUs (Intel Xeon).", "a search for a step's saddles with the learned potential PET-MAD (153 atoms): 3,006 s on 16 vCPUs (Intel Xeon).", "rev-vdW-DF2 search for a saddle and its ends in our DFT code, with the learned potential PET-MAD choosing the steps (153 atoms): 1,445 s on 16 vCPUs (AMD EPYC).", "rev-vdW-DF2 relaxation of a slab in our DFT code (138 atoms): 83 s on 16 vCPUs (AMD EPYC).", "rev-vdW-DF2 single point on a slab in our DFT code, with a search for lower electronic states, 2 runs (138 atoms): 58 to 892 s each on 16 vCPUs (AMD EPYC, Intel Xeon).", "r²SCAN+rVV10 single point on a slab in our DFT code, with a search for lower electronic states, 2 runs (138 to 153 atoms): 311 to 803 s each on 16 vCPUs (AMD EPYC, Intel Xeon).", "optB88-vdW single point on a slab in our DFT code, with a search for lower electronic states, 2 runs (138 to 153 atoms): 153 to 238 s each on 16 vCPUs (Intel Xeon).", "RPBE single point on a slab in our DFT code, with a search for lower electronic states, 2 runs (138 to 153 atoms): 82 to 166 s each on 16 vCPUs (AMD EPYC, Intel Xeon).", "searches for saddles and their ends with a learned potential, and not DFT (153 atoms): 34 s on one shared H100.", "a run of our DFT code that needed more memory (153 atoms): 737 s on 16 vCPUs (AMD EPYC).", "rev-vdW-DF2 single point on a slab in our DFT code, with a search for lower electronic states (153 atoms): 482 s on 32 vCPUs (AMD EPYC).", "rev-vdW-DF2 force constants of an adsorbate by finite differences in our DFT code, 3 runs (153 atoms): 974 to 1,224 s each on 16 vCPUs (AMD EPYC, Intel Xeon)."]}